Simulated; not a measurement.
{"formula": "Mg2RhAu6", "space_group": "C2/m", "property": "Mössbauer parameters", "of": {"nucleus": "197Au"}, "method": {"name": "r²SCAN", "program": "dft", "known_error": "Those of linear gold(I) were 11 to 38% too small, and those of square-planar gold(III) up to 1.9 mm/s off, most of all where the measured one is near zero."}, "notes": ["Spin–orbit coupling is left out, which can move the gradients at and beside Au. In our tests it moved some heavy elements' by next to nothing, and Bi's in Bi₂Se₃ by over half.", "Where the asymmetry is near 1, the signs and Vzz's axis say little."], "values": {"sites": {"Au1": {"isomer_shift_mm_per_s": null, "quadrupole_splitting_mm_per_s": 1.24, "Vzz_1e21_V_per_m2": 11.3, "asymmetry": 0.44, "Vzz_axis": "along b"}, "Au2": {"isomer_shift_mm_per_s": null, "quadrupole_splitting_mm_per_s": -0.97, "Vzz_1e21_V_per_m2": -9.05, "asymmetry": 0.28, "Vzz_axis": "at 83° to its shortest bond (to Mg)"}, "Au3": {"isomer_shift_mm_per_s": null, "quadrupole_splitting_mm_per_s": 0.98, "Vzz_1e21_V_per_m2": 8.35, "asymmetry": 0.82, "Vzz_axis": "at 46° to its shortest bond (to Mg)"}}}, "structure": {"cell": {"a": 12.388, "b": 3.975, "c": 6.508, "beta": 108.53}, "sites": [["Mg", "4i", 0.4449, 0, 0.6913], ["Rh", "2a", 0, 0, 0], ["Au", "4i", 0.1039, 0, 0.6658], ["Au", "4i", 0.2167, 0, 0.3354], ["Au", "4i", 0.3349, 0, 0.9996]], "relaxed_in": "r²SCAN", "starting_structure": "a calculated one from the Alexandria database"}, "ground_state": {"method": "r²SCAN", "program": "dft", "energy_above_hull_meV_per_atom": 41, "magnetic_order": "none"}, "notes_on_the_results": {"notes": ["The parameters are for atoms at rest. Velocities are for the γ ray of 77.3 keV. The splitting has the sign of eQVzz, for the ground level's tabulated quadrupole moment Q of +547 mb (Stone, IAEA, INDC(NDS)-0833, 2021). A site's number counts its element's sites in the structure's order.", "At Au1 the isomer shift comes out as +1.62 mm/s.", "At Au2 the isomer shift comes out as +1.21 mm/s.", "At Au3 the isomer shift comes out as +1.01 mm/s.", "By Löwdin's projections in the DFT code, Au1's d orbitals hold 9.79 electrons, and dxy + dx²−y² − (dxz + dyz)/2 − dz² is −0.02, with z along the axis of Vzz; Au2's d orbitals hold 9.79 electrons, and dxy + dx²−y² − (dxz + dyz)/2 − dz² is +0.01, with z along the axis of Vzz; Au3's d orbitals hold 9.76 electrons, and dxy + dx²−y² − (dxz + dyz)/2 − dz² is −0.01, with z along the axis of Vzz. These counts move charge from anions to cations, so they compare only between sites with like neighbours, and to about 0.03 electron. A positive imbalance makes Vzz more positive, but uneven p orbitals, which aren't counted, often outweigh it.", "The isomer shift is against a source in Pt, from the density at the nucleus by a straight line that is fitted to the measured shifts of 12 sites. It misses those by nearly a fifth of their range, so the shift isn't given as a value."]}, "run_times": {"this_property": ["r²SCAN single point with electric field gradients (9 atoms, 3,087 k-points): 36 s on 16 vCPUs (Intel Xeon).", "r²SCAN single point with electric field gradients on a coarser k-mesh as a check (9 atoms, 1,280 k-points): 83 s on 4 vCPUs (Intel Xeon).", "r²SCAN single point (9 atoms, 640 k-points): 24 s on 16 vCPUs (Intel Xeon).", "Together these used 22 vCPU-minutes."]}}